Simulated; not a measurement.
{"formula": "Y3GaSn2", "space_group": "Pnma", "property": "Bader charges", "method": {"name": "r²SCAN, with Bader's analysis of the density", "program": "our DFT code", "known_error": "In our tests on over 100 crystals, our DFT code's and VASP's mean charges of an element differed by 0.01 e in the median, and by about 0.3 e at most, in perchlorates, where our DFT code's match a calculation with all the electrons."}, "notes": ["Sites are numbered by element in the order of the structure's list, and are given only where an element's atoms differ by 0.05 e or more.", "A Bader charge is not an oxidation state: in a salt it's usually smaller, and in an alloy it also counts how the atoms share the space.", "Our own script averages the atoms' charges, and gives any maximum of the density on a bond between two like atoms of a non-metal or metalloid to those atoms.", "Electrons between the atoms, as in an electride, count as an atom's unless the density has a maximum there.", "The values leave out spin–orbit coupling."], "caution": "The crystal's structure or ground state is in some doubt; see the notes after the results.", "values": {"mean_charges_e": {"Y": 1.51, "Ga": -1.16, "Sn": -1.69}, "charges_of_unlike_sites_e": {"Y1": 1.55, "Y2": 1.5, "Y3": 1.49, "Sn1": -1.85, "Sn2": -1.53}, "mean_basin_volumes_Å3": {"Y": 18.7, "Ga": 25.6, "Sn": 38.6}}, "structure": {"cell": {"a": 12.182, "b": 4.37, "c": 11.952}, "sites": [["Y", "4c", 0.0535, 0.25, 0.1222], ["Y", "4c", 0.2196, 0.25, 0.7929], ["Y", "4c", 0.3782, 0.25, 0.055], ["Ga", "4c", 0.1316, 0.25, 0.3666], ["Sn", "4c", 0.3127, 0.25, 0.5016], ["Sn", "4c", 0.4922, 0.25, 0.8089]], "relaxed_in": "r²SCAN", "starting_structure": "a calculated one from the Alexandria database"}, "ground_state": {"method": "r²SCAN", "program": "our DFT code", "energy_above_hull_meV_per_atom": 90, "magnetic_order": "ferromagnetic", "kind_of_order_is_decided_in_this_method": false}, "notes_on_the_results": {"notes": ["The remaining notes are on the crystal's structure and ground state.", "DFT often gives a metal weak moments that the real one lacks, so this one's may not be real."]}, "run_times": {"this_property": ["Our DFT code, r²SCAN single point with Bader charges (24 atoms, 144 k-points, spin-polarised): 2.5 min on 16 vCPUs (Intel Xeon)."]}}